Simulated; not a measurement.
{"formula": "CaPdAu5", "space_group": "I-4m2", "property": "optical response and colour of a metal", "method": {"name": "r²SCAN", "program": "dft", "known_error": "In our tests on 21 metals, its reflectance near 633 nm missed the measured one by 4 percentage points in the median, but by 19 to 28 in copper, TiN and AuAl₂, and in an earlier test by 38 in VN."}, "notes": ["The spectrum is that of independent particles, without local fields or spin–orbit coupling. The free electrons' damping isn't calculated, but taken as 0.1 eV. The transitions between bands are smeared by 0.1 eV, and their lifetimes, which would smooth peaks and dips, are left out.", "A reflectance is a flat surface's at normal incidence, and the colour is that of its mirror reflection in daylight. They and ε are means over polarisations. The film is free-standing and has that mean ε, and the sunlight is AM1.5G. The sphere is far smaller than the wavelength, and a value for a range is a mean over photon energy.", "r²SCAN puts the filled d bands of Au too high, so any transitions from them begin too low, in a true metal by some tenths of an eV.", "The lowest plasmon is taken as the first energy at which ε₁ rises through zero with an ε₂ under 2, or under 5 if that zero is sharp."], "structure": {"cell": {"a": 7.016, "c": 5.412}, "sites": [["Ca", "2a", 0, 0, 0], ["Pd", "2c", 0, 0.5, 0.25], ["Au", "2d", 0, 0.5, 0.75], ["Au", "8g", 0.3019, 0.3019, 0]], "relaxed_in": "r²SCAN", "starting_structure": "a guess, made by putting other elements into another crystal's structure, and relaxing or resizing it with learned potentials"}, "values": {"unscreened_plasma_energy_of_free_electrons_eV": 4.96, "least_unscreened_plasma_energy_over_polarisations_eV": 3.89, "polarisation_of_plasmon_and_onset": "across c", "lowest_plasmon_eV": null, "interband_onset_eV": null, "reflectance_percent": {"450 nm": 55, "550 nm": 60, "633 nm": 62, "650 nm": 64}, "permittivity_at_633_nm": {"ε1": -8.8, "ε2": 18}, "interband_ε2": {"0.5 eV": 25, "0.75 eV": 34, "1 eV": 50, "1.25 eV": 38, "1.5 eV": 26, "2 eV": 17, "3 eV": 9.0, "5 eV": 5.2}, "plasmonic_quality_−ε1/ε2_at_633_nm": 0.5, "colour_CIELAB": {"L*": 81, "a*": 1, "b*": 4, "C*": 5}, "sunlight_absorbed_by_an_opaque_piece_percent": 36, "daylight_through_a_10_nm_film_percent": 28, "width_of_hyperbolic_range_eV": 0.0, "absorption_of_a_small_sphere_in_water_um2_per_um3": {"400 to 700 nm": 22, "700 to 1350 nm": 4.2}, "mean_interband_ε2_from_800_to_2500_nm": 36}, "ground_state": {"method": "r²SCAN", "program": "dft", "energy_above_hull_meV_per_atom": 0, "magnetic_order": "none"}, "notes_on_the_results": {"notes": ["The free electrons' plasma energy is 4.96 eV (5.4 across c and 3.9 along c). The plasmon is given for light polarised across c, where the crystal conducts best. That polarisation's ε₁ first rises through zero at 6.16 eV, but with an ε₂ of 3.9 that is too damped to count as a plasmon. With such a loss a zero counts only if its width is under a fifth of its energy, and this one's width is 4.89 eV. That polarisation has no plasmon up to 24 eV.", "Up to 8 eV, the mean ε₂ of the transitions between bands has a local peak of 49 at 1.0 eV. For light polarised across c, the ε₂ of the transitions between bands is already over 1 at 0.3 eV, the lowest energy that is looked at, so no onset is given.", "At 633 nm, depending on the polarisation, it reflects 59% across c and 68% along c, a contrast of 9 points.", "The absorption of a small sphere of it in water has no strong, clear peak between 0.5 and 5 eV, but rises to 80 μm² per μm³ by 5 eV. The sphere's plasmon needs ε₁ near −3.5 and a small ε₂.", "From 0.57 eV to 1.49 eV, ε₁ is negative for one polarisation and positive for another, and that is the widest of several such stretches. But to count as hyperbolic it has to be larger in size than ε₂ in both, and no such range is 0.05 eV wide. Within that stretch it comes nearest at 0.59 eV, where ε is −36 + 59i across c and 6.0 + 10i along c."]}, "run_times": {"this_property": ["r²SCAN single point with independent-particle optics (7 atoms, 8×8×8 k-mesh, 113 bands, k·p interpolation between the k-points): 80 s on 4 vCPUs (AMD EPYC)."]}}